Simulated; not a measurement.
{"formula": "NbVRu2Sb2", "space_group": "Pm", "property": "relaxed structure and formation energy", "method": {"name": "r²SCAN", "program": "dft", "known_error": "On compounds other than oxides and halides in our tests, it missed measured formation enthalpies by 0.06 eV per atom and volumes by 1.6% on average. Its competing phases and elements may have used any of our builds. Put on one zero, their energies agreed within 0.13 meV per atom in nine of ten, but about one magnetic run in fifty ended in another state."}, "notes": ["A learned potential took the relaxation's first steps, and DFT finished it. No distortion of lower symmetry was looked for, except any that an order of spins or orbitals brings, so the crystal may be unstable against one.", "The values with spin–orbit coupling rest on a further run, with no atom moved. All the others leave it out.", "The hull is built from a list of measured and predicted phases of these elements, in the same method. Most of those were relaxed by a learned potential and then loosely by DFT, which in a few left the potential's cell as it was.", "In our tests the cohesive energies of 22 transition metals missed by 0.4 eV per atom on average, and a compound carries its elements' errors in proportion.", "A label such as Nb1 counts that element's sites, in the structure's order.", "The formation energy is relative to bcc Nb, bcc V, hcp Ru and rhombohedral Sb.", "Our list of phases has no other structure of this formula, so none was compared."], "caution": "Some of these results are doubtful; see the notes after them.", "values": {"formation_energy_eV_per_atom": -0.415, "energy_above_hull_meV_per_atom": 16, "cohesive_energy_eV_per_atom": 5.21, "band_gap_eV": 0.4, "gap_is_direct": false, "least_direct_gap_eV": 0.62, "density_g_per_cm3": 8.67, "volume_Å3_per_atom": 18.81, "magnetic_order": "none", "formation_energy_with_spin_orbit_eV_per_atom": -0.411, "band_gap_with_spin_orbit_eV": 0.39, "least_direct_gap_with_spin_orbit_eV": 0.61, "dimensions_of_bonding": 3, "is_polar": true, "nearest_neighbours_Å": {"Ru–Sb": 2.59, "V–Ru": 2.59, "Nb–Ru": 2.64}, "neighbours": {"Nb1, Nb2, Nb3 and Nb4": "4 Ru at 2.64 to 2.68 Å and 6 Sb at 3.01 to 3.11 Å", "V1, V2, V3 and V4": "4 Ru at 2.59 to 2.64 Å and 6 Sb at 2.99 to 3.07 Å", "Ru1, Ru5 and Ru7": "4 Sb at 2.61 to 2.66 Å, 2 V at 2.60 to 2.64 Å and 2 Nb at 2.65 to 2.67 Å", "Ru2, Ru4 and Ru8": "4 Sb at 2.59 to 2.64 Å, 3 V at 2.59 to 2.63 Å and 1 Nb at 2.67 to 2.68 Å", "Ru3": "4 Nb (3 at 2.64 and 1 at 2.65 Å) and 4 Sb (3 at 2.66 and 1 at 2.68 Å)", "Ru6": "1 V at 2.59 Å, 4 Sb (3 at 2.64 and 1 at 2.69 Å) and 3 Nb (2 at 2.64 and 1 at 2.67 Å)", "Sb1 and Sb8": "4 Ru at 2.59 to 2.64 Å, 2 Nb at 3.01 to 3.06 Å and 4 V at 2.99 to 3.06 Å", "Sb2 and Sb5": "4 Ru at 2.61 to 2.66 Å, 2 V at 3.04 to 3.07 Å and 4 Nb at 3.04 to 3.06 Å", "Sb3": "4 Ru (2 at 2.59 and 2 at 2.62 Å), 5 V (1 at 3.00, 2 at 3.03 and 2 at 3.04 Å) and 1 Nb at 3.04 Å", "Sb4 and Sb6": "4 Ru at 2.62 to 2.69 Å, 3 V at 3.01 to 3.04 Å and 3 Nb at 3.05 to 3.11 Å", "Sb7": "4 Ru (2 at 2.65 and 2 at 2.66 Å), 1 V at 3.01 Å and 5 Nb (4 at 3.05 and 1 at 3.10 Å)"}, "lowest_mixture_of_other_formulas": [{"formula": "NbRuSb", "space_group": "F-43m", "share_of_atoms": 0.5, "formation_energy_eV_per_atom": -0.531, "structure_is_from": "the Materials Project"}, {"formula": "RuSb2", "space_group": "Pnnm", "share_of_atoms": 0.25, "formation_energy_eV_per_atom": -0.286, "structure_is_from": "the Materials Project"}, {"formula": "V2Ru", "space_group": "I4/mmm", "share_of_atoms": 0.25, "formation_energy_eV_per_atom": -0.374, "structure_is_from": "OQMD"}], "energy_above_that_mixture_meV_per_atom": 16}, "structure": {"cell": {"a": 8.605, "b": 4.309, "c": 12.909, "beta": 109.46}, "sites": [["Nb", "1a", 0, 0, 0], ["Nb", "1a", 0.2472, 0, 0.4987], ["Nb", "1a", 0.498, 0, -0.0001], ["Nb", "1b", 0.624, 0.5, 0.7487], ["V", "1a", 0.7482, 0, 0.4963], ["V", "1b", 0.1211, 0.5, 0.7461], ["V", "1b", 0.3749, 0.5, 0.25], ["V", "1b", 0.8728, 0.5, 0.25], ["Ru", "1a", 0.1832, 0, 0.8709], ["Ru", "1a", 0.4394, 0, 0.3735], ["Ru", "1a", 0.6874, 0, 0.8746], ["Ru", "1a", 0.931, 0, 0.372], ["Ru", "1b", 0.0648, 0.5, 0.1284], ["Ru", "1b", 0.3064, 0.5, 0.6243], ["Ru", "1b", 0.5612, 0.5, 0.1275], ["Ru", "1b", 0.8129, 0.5, 0.6205], ["Sb", "1a", 0.1252, 0, 0.2512], ["Sb", "1a", 0.3714, 0, 0.749], ["Sb", "1a", 0.6229, 0, 0.2496], ["Sb", "1a", 0.8736, 0, 0.7447], ["Sb", "1b", 0.2477, 0.5, 0.9984], ["Sb", "1b", 0.4999, 0.5, 0.4976], ["Sb", "1b", 0.751, 0.5, 0.003], ["Sb", "1b", 0.9944, 0.5, 0.4955]], "relaxed_in": "r²SCAN", "before_relaxation": {"source": "a calculated one from the Open Quantum Materials Database", "space_group": "Pm", "cell": {"a": 8.64, "b": 4.327, "c": 12.963, "beta": 109.46}, "sites": [["Nb", "1a", 0, 0, 0], ["Nb", "1a", 0.2476, 0, 0.4984], ["Nb", "1a", 0.4982, 0, 0], ["Nb", "1b", 0.624, 0.5, 0.7483], ["V", "1a", 0.7484, 0, 0.4968], ["V", "1b", 0.1216, 0.5, 0.7467], ["V", "1b", 0.3748, 0.5, 0.2499], ["V", "1b", 0.8733, 0.5, 0.2501], ["Ru", "1a", 0.1835, 0, 0.871], ["Ru", "1a", 0.4393, 0, 0.3731], ["Ru", "1a", 0.6873, 0, 0.8744], ["Ru", "1a", 0.9313, 0, 0.3721], ["Ru", "1b", 0.0648, 0.5, 0.1287], ["Ru", "1b", 0.3067, 0.5, 0.6243], ["Ru", "1b", 0.5617, 0.5, 0.1281], ["Ru", "1b", 0.8133, 0.5, 0.6208], ["Sb", "1a", 0.125, 0, 0.2511], ["Sb", "1a", 0.371, 0, 0.7489], ["Sb", "1a", 0.6236, 0, 0.2501], ["Sb", "1a", 0.8744, 0, 0.7449], ["Sb", "1b", 0.2482, 0.5, 0.9987], ["Sb", "1b", 0.5005, 0.5, 0.4973], ["Sb", "1b", 0.7509, 0.5, 0.003], ["Sb", "1b", 0.9945, 0.5, 0.4959]]}}, "notes_on_the_results": {"notes": ["With a gap as narrow as this crystal's, r²SCAN can put the wrong valley lowest, as it does in Ge.", "No moments survive from a start with parallel spins.", "The band gap is indirect, from the zone-boundary point k = (0, 0.5, 0) to the zone-boundary point k = (0, 0.5, 0.5). At their nearest, the two edges' k-points lie 0.26 Å⁻¹ apart. The least direct gap lies at a point near k = (0, 0, 0.22). Here k is in the reciprocal axes of the conventional cell.", "In r²SCAN, a gap as narrow as this crystal's is often half the real one, or less."]}, "run_times": {"relaxation_and_ground_state": ["The learned potential PET-OMat, first guess at the structure, which DFT may not use (24 atoms): 10 s on 4 vCPUs (AMD EPYC).", "r²SCAN single point, 3 runs (24 atoms): from 27 s (100 k-points) to 69 s (144 k-points) on 16 vCPUs (AMD EPYC), summing to 2.1 min.", "r²SCAN single point (24 atoms, 24 k-points): 23 s on 4 vCPUs (AMD EPYC).", "r²SCAN relaxation (24 atoms, 48 k-points, 5 steps): 30 s on 16 vCPUs (AMD EPYC).", "r²SCAN single point with band energies, 3 runs (24 atoms, 48 k-points): from 33 s (bands at 60 k-points) to 54 s (bands at 116 k-points) on 16 vCPUs (AMD EPYC), summing to 2.1 min.", "r²SCAN+SOC single point with band energies (24 atoms, 24 k-points, bands at 13 k-points): 51 s on 16 vCPUs (AMD EPYC).", "Together these used 92 vCPU-minutes."]}}